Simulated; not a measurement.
{"formula": "RbSrZnBr5", "space_group": "C2/c", "property": "orbital make-up of the electronic states", "method": {"name": "r²SCAN+rVV10, with Löwdin's projections of the states", "program": "our DFT code", "known_error": "In our tests on 61 crystals, our DFT code and VASP agreed within 0.05 eV on a centre and 1 point on a share nine times in ten, but another choice of orbitals often changes a share by 10 to 60% of itself, and typically moves a centre by 0.1 eV, or by 0.3 for an early metal's d and 0.7 for a metal's p."}, "notes": ["Our DFT code projects the states on free atoms' orbitals, made orthogonal by Löwdin's method, and our own script averages over energy, so counts and shares are approximate.", "A shell's centre is the mean energy of the middle 80% of its filled states, over all its element's atoms, and its marks are the means around their 10% and 90% points. Its count includes its share of the bonds, so a formally empty shell has one too.", "In our tests against measurement (in arXiv:1505.05245 and arXiv:2007.11150), r²SCAN put the d states of Zn and Cd 1.6 to 3.2 eV too high.", "Energies are from the valence-band top, and states are counted down to −17 eV. A shell may have gaps between its marks, so its centre is a mean and needn't be a level. Weight in a distant band can pull a mark far out, and the centre too.", "The shares of the highest filled and the lowest empty state are means over any states that are degenerate with them. Those within 0.3 eV can differ, since a flatter band nearby can outweigh that state.", "The empty d shell of Sr is projected on for the shares, and not for the counts.", "The d shell of Sr is wide enough to take in part of the neighbours' states, so its weight in the filled states can be too high.", "These states are calculated without spin–orbit coupling, which would split Br 4p and Rb 4p.", "The remaining notes are on the crystal's structure and ground state.", "The gap of a halide in r²SCAN+rVV10 is typically 25 to 35% too narrow, by our tests."], "caution": "Some of these results are doubtful; see the notes after them.", "structure": {"cell": {"a": 9.535, "b": 12.847, "c": 10.301, "beta": 113.27}, "sites": [["Rb", "4e", 0, 0.3589, 0.25], ["Sr", "4a", 0, 0, 0], ["Zn", "4e", 0, 0.6848, 0.25], ["Br", "4e", 0, 0.1038, 0.25], ["Br", "8f", 0.1275, 0.2121, 0.6344], ["Br", "8f", 0.1712, 0.4235, 0.9406]], "relaxed_in": "r²SCAN+rVV10", "starting_structure": "a calculated one from the Alexandria database"}, "values": {"filled_shells": {"Rb 4p": {"electrons_per_atom": 6.0, "centre_eV": -8.91, "lower_mark_eV": -8.9, "upper_mark_eV": -8.9}, "Zn 3d": {"electrons_per_atom": 10.0, "centre_eV": -5.2, "lower_mark_eV": -5.3, "upper_mark_eV": -4.6}, "Br 4p": {"electrons_per_atom": 5.7, "centre_eV": -0.98, "lower_mark_eV": -2.5, "upper_mark_eV": -0.3}}, "shares_within_0.3_eV_of_the_valence_band_top_percent": {"Br 4p": 97, "Sr 4d": 1, "Zn 3d": 1, "the rest": 1}, "shares_within_0.3_eV_of_the_conduction_band_bottom_percent": {"Br 4p": 11, "Sr 4d": 9, "the rest": 80}, "shares_of_the_highest_filled_state_percent": {"Br 4p": 98, "Zn 3d": 1, "the rest": 1}, "shares_of_the_lowest_empty_state_percent": {"Sr 4d": 8, "Br 4p": 8, "the rest": 84}}, "ground_state": {"method": "r²SCAN+rVV10", "program": "our DFT code", "energy_above_hull_meV_per_atom": 53, "magnetic_order": "none"}, "notes_on_the_results": {"notes": ["The highest energy at which Rb 4p holds most of the states is −8.84 eV, and the next band begins 3.55 eV above that.", "The rest of the states lies in shells that aren't named, such as most elements' outer s, or in no orbital, as between the atoms. At the conduction-band bottom it is so large that the named shells are a poor description. Most metals' empty p shells aren't projected on, so their neighbours' counts and shares take in part of that weight."]}, "run_times": {"this_property": ["Our DFT code, r²SCAN+rVV10 single point with density of states, 2 runs (16 atoms, 48 k-points, 384-point k-mesh for the density of states): 31 to 34 s each on 16 vCPUs (AMD EPYC).", "Of these, the runs added for the analysis of the shells (methods run: r²SCAN+rVV10) used 9.1 vCPU-minutes.", "Of these, the runs added for the analysis of the band edges (methods run: r²SCAN+rVV10) used 8.3 vCPU-minutes.", "A calculation may also rest on runs that weren't added for it."]}}